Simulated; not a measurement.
{"formula": "AgGaO(SO4)", "space_group": "C2/c", "property": "electric field gradients and quadrupole couplings", "method": {"name": "r²SCAN", "program": "dft", "known_error": "In our tests on 74 crystals, 83 quadrupole couplings of various elements lay typically 10% from the measured ones, and within 25% four times in five, though small ones can be far off."}, "notes": ["The gradients are for atoms at rest. Vzz is the tensor's principal value of largest size. A coupling is the size of eQVzz/h, for the isotope's tabulated quadrupole moment Q (Stone, IAEA, INDC(NDS)-0833, 2021). A site's number counts its element's sites in the structure's order.", "The remaining notes are on the crystal's structure and ground state.", "r²SCAN puts Cu's and Ag's filled d levels too high, so such a compound's gap is typically 0.8 to 1.5 eV too narrow, and can close."], "structure": {"cell": {"a": 6.887, "b": 8.817, "c": 6.715, "beta": 113.78}, "sites": [["Ag", "4e", 0, 0.3317, 0.25], ["Ga", "4a", 0, 0, 0], ["S", "4e", 0, 0.6816, 0.25], ["O", "4e", 0, 0.0709, 0.25], ["O", "8f", 0.0926, 0.2205, 0.6299], ["O", "8f", 0.1667, 0.4166, 0.9059]], "relaxed_in": "r²SCAN", "starting_structure": "a calculated one from the Alexandria database"}, "values": {"sites": {"Ag": {"Vzz_1e21_V_per_m2": -8.34, "asymmetry": 0.5}, "Ga": {"Vzz_1e21_V_per_m2": -23.1, "asymmetry": 0.24, "Vzz_axis": "towards a neighbouring O", "isotope": "69Ga", "quadrupole_coupling_size_MHz": 95.5, "highest_NQR_line_MHz": 48.2}, "S": {"Vzz_1e21_V_per_m2": 1.15, "asymmetry": 0.14, "isotope": "33S", "quadrupole_coupling_size_MHz": 1.93, "highest_NQR_line_MHz": 0.966}, "O1": {"Vzz_1e21_V_per_m2": 11.3, "asymmetry": 0.67, "isotope": "17O", "quadrupole_coupling_size_MHz": 7.02, "highest_NQR_line_MHz": 1.96}, "O2": {"Vzz_1e21_V_per_m2": 14.3, "asymmetry": 0.13, "isotope": "17O", "quadrupole_coupling_size_MHz": 8.86, "highest_NQR_line_MHz": 2.65}, "O3": {"Vzz_1e21_V_per_m2": 14.4, "asymmetry": 0.05, "isotope": "17O", "quadrupole_coupling_size_MHz": 8.88, "highest_NQR_line_MHz": 2.66}}}, "ground_state": {"method": "r²SCAN", "program": "dft", "energy_above_hull_meV_per_atom": 73, "magnetic_order": "none"}, "notes_on_the_results": {"notes": ["By Löwdin's projections, Ga's p orbital along the axis of Vzz holds 0.44 electrons, and the two across it 0.40 each on average. These counts move charge from anions to cations, so they compare only between sites with like neighbours, and to about 0.03 electron. In our tests an imbalance of under 0.2 electron followed the gradient poorly."]}, "run_times": {"this_property": ["r²SCAN single point with electric field gradients (16 atoms, 245 k-points): 8 s on 16 vCPUs (AMD EPYC).", "r²SCAN single point (16 atoms, 245 k-points): 10 s on 16 vCPUs (AMD EPYC).", "Together these used 4.8 vCPU-minutes."]}}